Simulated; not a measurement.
{"formula": "Zr2S3", "space_group": "C2/m", "property": "Bader charges", "method": {"name": "r²SCAN, with Bader's analysis of the density", "program": "our DFT code", "known_error": "In our tests on over 100 crystals, our DFT code's and VASP's mean charges of an element differed by 0.01 e in the median, and by about 0.3 e at most, in perchlorates, where our DFT code's match a calculation with all the electrons."}, "notes": ["A Bader charge is not an oxidation state: in a salt it's usually smaller, and in an alloy it also counts how the atoms share the space.", "Our own script averages the atoms' charges, and gives any maximum of the density on a bond between two like atoms of a non-metal or metalloid to those atoms.", "Electrons between the atoms, as in an electride, count as an atom's unless the density has a maximum there."], "caution": "The crystal's structure or ground state is in some doubt; see the notes after the results.", "values": {"mean_charges_e": {"Zr": 1.94, "S": -1.29}, "mean_basin_volumes_Å3": {"Zr": 13.1, "S": 25.4}}, "structure": {"cell": {"a": 6.296, "b": 10.891, "c": 6.34, "beta": 109.24}, "sites": [["Zr", "2a", 0, 0, 0], ["Zr", "2d", 0, 0.5, 0.5], ["Zr", "4g", 0, 0.3246, 0], ["S", "4i", 0.2506, 0, 0.7536], ["S", "8j", 0.2488, 0.3318, 0.7396]], "relaxed_in": "r²SCAN", "starting_structure": "a calculated one, made by putting other elements into a structure from the Materials Project or the Crystallography Open Database and relaxing it with the learned potential PET-OMat"}, "ground_state": {"method": "r²SCAN", "program": "our DFT code", "energy_above_hull_meV_per_atom": 0, "magnetic_order": "none"}, "notes_on_the_results": {"notes": ["The remaining notes are on the crystal's structure and ground state.", "Learned potentials relaxed some other structures of this formula and put them higher, and DFT didn't calculate them, so one may still be lower."]}, "run_times": {"this_property": ["Our DFT code, r²SCAN single point with Bader charges (10 atoms, 8×8×8 k-mesh): 10 s on 16 vCPUs (AMD EPYC)."]}}